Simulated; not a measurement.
{"formula": "Co3SnTe5", "space_group": "P2/m", "property": "relaxed structure and formation energy", "method": {"name": "r²SCAN", "program": "dft", "known_error": "On magnetic metals in our tests, it missed measured formation enthalpies by 0.08 eV per atom and volumes by 2% on average. Its competing phases and elements may have used any of our builds. Put on one zero, their energies agreed within 0.13 meV per atom in nine of ten, but about one magnetic run in fifty ended in another state."}, "notes": ["A learned potential took the relaxation's first steps, and DFT finished it. No distortion of lower symmetry was looked for, except any that an order of spins or orbitals brings, so the crystal may be unstable against one.", "The values with spin–orbit coupling rest on a further run, with no atom moved and the spins started along c. All the others leave it out.", "The hull is built from a list of measured and predicted phases of these elements, in the same method. Most of those were relaxed by a learned potential and then loosely by DFT, which in a few left the potential's cell as it was.", "In our tests the cohesive energies of 22 transition metals missed by 0.4 eV per atom on average, and a compound carries its elements' errors in proportion.", "The states at the Fermi level are averaged over about 0.1 eV.", "A label such as Co1 counts that element's sites, in the structure's order.", "Our list of phases has no other structure of this formula, so none was compared.", "r²SCAN can give a metal moments that are too large, or that the real one lacks, and can choose the wrong order.", "r²SCAN puts the magnetic metals Cr, Fe and Co too low in energy beside many of their compounds, so this crystal's energy above the hull may be too high."], "structure": {"cell": {"a": 6.268, "b": 3.879, "c": 15.941, "beta": 90.81}, "sites": [["Co", "1a", 0, 0, 0], ["Co", "1h", 0.5, 0.5, 0.5], ["Co", "2m", 0.0084, 0, 0.6648], ["Co", "2n", 0.4953, 0.5, 0.838], ["Sn", "2m", 0.3555, 0, 0.2575], ["Te", "2m", 0.3639, 0, 0.9257], ["Te", "2m", 0.3703, 0, 0.5938], ["Te", "2n", 0.1365, 0.5, 0.424], ["Te", "2n", 0.1421, 0.5, 0.0962], ["Te", "2n", 0.1454, 0.5, 0.7578]], "relaxed_in": "r²SCAN", "before_relaxation": {"source": "a guess, made by putting other elements into another crystal's structure, and relaxing or resizing it with learned potentials", "space_group": "P2/m", "cell": {"a": 6.285, "b": 3.884, "c": 15.885, "beta": 91.06}, "sites": [["Co", "1a", 0, 0, 0], ["Co", "1h", 0.5, 0.5, 0.5], ["Co", "2m", 0.0085, 0, 0.6652], ["Co", "2n", 0.4952, 0.5, 0.8364], ["Sn", "2m", 0.3552, 0, 0.2576], ["Te", "2m", 0.362, 0, 0.9254], ["Te", "2m", 0.3701, 0, 0.5933], ["Te", "2n", 0.1374, 0.5, 0.4228], ["Te", "2n", 0.1423, 0.5, 0.0958], ["Te", "2n", 0.1451, 0.5, 0.7577]]}}, "values": {"formation_energy_eV_per_atom": -0.152, "energy_above_hull_meV_per_atom": 22, "cohesive_energy_eV_per_atom": 3.35, "band_gap_eV": 0.0, "states_at_fermi_level_per_eV_per_atom": 0.33, "unenhanced_sommerfeld_coefficient_mJ_per_K2_per_mol_of_atoms": 0.78, "density_g_per_cm3": 8.0, "volume_Å3_per_atom": 21.53, "magnetic_order": "ferromagnetic", "kind_of_order_is_decided_in_this_method": true, "net_moment_μB_per_formula_unit": 1.24, "formation_energy_with_spin_orbit_eV_per_atom": -0.145, "band_gap_with_spin_orbit_eV": 0.0, "states_at_fermi_level_with_spin_orbit_per_eV_per_atom": 0.34, "dimensions_of_bonding": 3, "is_polar": false, "nearest_neighbours_Å": {"Co–Te": 2.49, "Co–Sn": 2.61}, "neighbours": {"Co1": "6 Te (2 at 2.59 and 4 at 2.62 Å) [CoTe₆ octahedron, angles 85 to 95°]", "Co2": "6 Te (2 at 2.57 and 4 at 2.59 Å) [CoTe₆ octahedron, angles 83 to 97°]", "Co3": "5 Te (1 at 2.55, 2 at 2.56 and 2 at 2.58 Å) and 1 Sn at 2.61 Å", "Co4": "4 Te (1 at 2.49, 1 at 2.52 and 2 at 2.53 Å) and 2 Sn at 2.64 Å [CoTe₄, with angles of 90, 94, 100 and 174°]", "Sn": "3 Co (1 at 2.61 and 2 at 2.64 Å) and 6 Te (1 at 2.91 and 5 at 3.43 to 3.58 Å) [4 more Te at 3.69 to 3.70 Å]", "Te1, Te3 and Te5": "3 Co at 2.52 to 2.59 Å and 1 Te at 2.90 to 2.99 Å", "Te2": "3 Co (1 at 2.55 and 2 at 2.59 Å) and 1 Sn at 2.91 Å", "Te4": "3 Co (1 at 2.49 and 2 at 2.62 Å), 1 Te at 2.96 Å and 2 Sn at 3.47 Å"}, "shortest_distances_of_other_pairs_Å": {"Co–Co": 3.88, "Sn–Sn": 3.88}, "lowest_mixture_of_other_formulas": [{"formula": "CoTe2", "space_group": "Pnnm", "share_of_atoms": 0.667, "formation_energy_eV_per_atom": -0.167, "structure_is_from": "the Materials Project"}, {"formula": "Co2Sn3Te3", "space_group": "R-3", "share_of_atoms": 0.296, "formation_energy_eV_per_atom": -0.213, "structure_is_from": "the Materials Project"}, {"formula": "Co", "share_of_atoms": 0.037}], "energy_above_that_mixture_meV_per_atom": 22}, "notes_on_the_results": {"notes": ["Through its 4 to 6 Te, each Co shares edges with 0 to 2 Co and 1 to 4 Sn, and corners with 6 to 8 Co (Co–Te–Co 100 to 125°) and 0 to 6 Sn. Through its 6 Te, Sn shares edges with 6 Co and 2 Sn, and corners with 6 Co.", "The formation energy is relative to ferromagnetic fcc Co (lower in r²SCAN than its usual form), grey Sn and trigonal Te.", "The relaxed crystal is itself among the listed phases, one built by analogy with a form of Ni₃SnTe₅."]}, "run_times": {"relaxation_and_ground_state": ["The learned potential PET-OMat, first guess at the structure, which DFT may not use (18 atoms): 11 s on 4 vCPUs (Intel Xeon).", "r²SCAN single point (18 atoms, 24 k-points, spin-polarised): 34 s on 4 vCPUs (AMD EPYC).", "r²SCAN single point, 30 runs: from 9 s (18 atoms, 96 k-points, light settings) to 3.0 min (72 atoms, 66 k-points, spin-polarised) on 16 vCPUs (AMD EPYC), summing to 22 min.", "r²SCAN relaxation, 6 runs (spin-polarised): from 52 s (18 atoms, 96 k-points, 8 steps) to 1.9 min (72 atoms, 30 k-points, 4 steps) on 16 vCPUs (AMD EPYC), summing to 7.7 min.", "r²SCAN single point, 2 runs (36 atoms, 48 k-points, spin-polarised, light settings): 2.9 to 22 min each on 16 vCPUs (AMD EPYC).", "r²SCAN single point, 2 runs (36 atoms, spin-polarised, light settings): 13 min (50 k-points) and 14 min (48 k-points) on 32 vCPUs (AMD EPYC).", "r²SCAN single point, with its SCF unconverged, 2 runs (36 atoms, spin-polarised, light settings): 5.8 min (50 k-points) and 8.2 min (48 k-points) on 16 vCPUs (AMD EPYC).", "r²SCAN single point with band energies (18 atoms, 264 k-points, bands at 186 k-points, spin-polarised): 90 s on 16 vCPUs (AMD EPYC).", "r²SCAN single point with density of states (18 atoms, 70 k-points, 560-point k-mesh for the density of states, spin-polarised): 37 s on 16 vCPUs (AMD EPYC).", "r²SCAN+SOC single point with density of states (18 atoms, 70 k-points, 560-point k-mesh for the density of states): 2.6 min on 16 vCPUs (AMD EPYC).", "Together these used 34 vCPU-hours."]}}